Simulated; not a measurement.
{"formula": "NaAlPo2", "space_group": "I4/mcm", "property": "band gap", "method": {"name": "HSE06, without phonons or spin–orbit coupling, but for the values that name the coupling", "program": "dft", "known_error": "We have no test against measurement on compounds of Po or At, and in our tests on 56 of Tl, Pb or Bi, HSE06 without spin–orbit coupling missed the measured gap by 0.5 eV on average, and was usually too wide."}, "notes": ["HSE06's band edges were sought on its k-mesh, at points where the ground state's bands lie at or near their edges, and where its own levels pointed to a narrower gap. So a place that symmetry doesn't fix is usually taken from those bands, and is only rough.", "The change that spin–orbit coupling makes to the gap is from HSE06 made self-consistent with it.", "The gap with the coupling is the one to compare with measurement.", "In our tests on 16 gaps under 4 eV, HSE06 with the coupling was 0.2 eV narrower than measured on average, and it can be 1 eV narrower in an ionic crystal.", "Coordinates of k are in the reciprocal axes of the conventional cell.", "The remaining notes are on the crystal's structure and ground state.", "Nearly all the compounds of Po from which the hull is built are copies of like elements' compounds, so a missing competing phase is likelier than usual."], "values": {"band_gap_eV": 1.44, "gap_type": "indirect, but nearly direct", "valence_top_at": "near k = (0.25, 0.25, 0)", "conduction_bottom_at": "zone-boundary point k = (1, 0, 0)", "least_direct_gap_eV": 1.47, "least_direct_gap_at": "zone-boundary point k = (1, 0, 0)", "band_gap_with_spin_orbit_eV": 0.86, "gap_type_with_spin_orbit": "direct, or nearly so", "least_direct_gap_with_spin_orbit_eV": 0.86}, "structure": {"cell": {"a": 8.408, "c": 7.003}, "sites": [["Na", "4a", 0, 0, 0.25], ["Al", "4b", 0, 0.5, 0.25], ["Po", "8h", 0.1777, 0.6777, 0]], "relaxed_in": "r²SCAN+rVV10", "starting_structure": "a calculated one, made by putting other elements into a structure from the Materials Project or the Crystallography Open Database, with its cell estimated from like compounds, by learned potentials and a fit to DFT's volumes"}, "ground_state": {"method": "r²SCAN+rVV10", "program": "dft", "energy_above_hull_meV_per_atom": 0, "band_gap_eV": 1.24, "band_gap_with_spin_orbit_eV": 0.77, "magnetic_order": "none"}, "run_times": {"this_property": ["HSE06 single point with band energies, 2 runs (8 atoms, 4×4×4 k-mesh): 33 s (bands at 3 k-points) and 38 s (bands at 1 k-point) on 16 vCPUs (AMD EPYC).", "HSE06 single point with band energies (8 atoms, 3×3×3 k-mesh, bands at 2 k-points): 7 s on 16 vCPUs (AMD EPYC).", "HSE06+SOC single point with band energies (8 atoms, 3×3×3 k-mesh, bands at 2 k-points): 3.2 min on 16 vCPUs (Intel Xeon).", "Together these used 72 vCPU-minutes."]}}